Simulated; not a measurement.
{"property": "binding energies and charge levels of a defect pair", "host": "β-Si₃N₄", "formula": "Si3N4", "space_group": "P6_3/m", "defect": "C on a site of Si next to O on a site of N", "symbol": "C_Si–O_N", "method": "The defects' values and the gaps are calculated by DFT, and not measured. The main ones are the hybrid HSE06's, with PBE0's and r²SCAN's beside them where those were obtained. The program is the DFT code, a plane-wave PAW code, at 420 eV, with one mean-value k-point in each supercell. In every functional the cell is held at r²SCAN's lattice, and the host's sites and the distances between them are r²SCAN's. At each charge r²SCAN relaxed many starts in the small cell (sites, bonds made or broken, spins and random moves), and the best of those in the main cell. HSE06 then relaxed the best few at the charges that might be stable, with further starts where a carrier might settle on one atom. PBE0, whose gap is wider, relaxed HSE06's lowest states again. Charged cells have Kumagai and Oba's correction (Phys. Rev. B 89, 195205), by our own code, with the static permittivity. Band edges are the perfect crystal's in the same functional, a hybrid's from a coarse mesh plus r²SCAN's change to a fine one, and they aren't shifted to the measured gap. As a check of the size, r²SCAN's lowest structures were relaxed again in the large cell. There is no spin–orbit coupling, dispersion term or vibrational energy. Each run's spin is collinear and fixed. Open shells with no net spin were tried only on dangling bonds in a covalent crystal, or where some moments had turned over by themselves. Holes on separate anions were mostly tried only with parallel spins, so their net spin is undecided.", "known_error": "Against 60 measured levels of pairs, most of them in Si and none a deep one in an oxide, this method's HSE06 missed by 0.09 eV on average and by at most 0.42, so close levels or spins may be in the wrong order, and 14 of the 60 came out metastable or at or beyond a band's edge. Against 18 measured binding energies HSE06 missed by 0.21 eV on average and by at most 0.74, nearly always binding too strongly. Other functionals' values weren't checked against measurements. Levels in wide-gap oxides and nitrides are probably less sure, since they move with the share of exact exchange. The large cell moved about 95% of r²SCAN's levels and bindings by 0.09 eV or less, though it tends to move a layered host's further. Searching 61 defects again, with three times the random moves, found a lower state in HSE06 for 5 of them, by 0.2 to 0.5 eV, and at 7 of 183 stable charges.", "definitions": "The two parts are nearest neighbours of their kinds of site, and an interstitial lies beside its partner or on an atom beside it. A binding energy is the separate parts' energy less the pair's, so it's positive where they attract. At a fixed charge the parts share it in the cheapest way that their counted states allow, which may leave a hole (h⁺) or an electron (e⁻) to the crystal. At a given Fermi level each has its own stable charge, and electrons come and go at that level. A neutral defect is the lowest of its neutral state and its charged ones with their carriers given to the crystal, at the band's edge or self-trapped. Each charge has the lowest sites, shape and spin that were found for it, so a level may join states on unlike sites. Levels are thermodynamic. Stable charges, structures and unlabelled values are HSE06's. A level at or just beyond an edge is of a localised state, and may lie inside the real gap, above all where HSE06's is too narrow. Another functional's values are for the same charges, from its own valence band, and may lie outside its own gap. They're left out where no such state was obtained in it, or its lowest isn't counted. A state isn't counted if a carrier has over 30% of its weight spread on the far half of the atoms, so shallow, hydrogen-like levels are missing, and such a donor or acceptor shows as charged across the gap. Nor is one in which the host breaks down at an extreme charge, by joining its anions with more holes than the parts bring or by further atoms leaving their sites, though most that have a milder charge's shape do count, as do most pairs with v_O at +2. Such states weren't searched in full. A state's energy is its cell's less the perfect cell's, with its electrons exchanged at the valence band's top and no reservoir for its atoms. Its nearest atoms are in Å from its middle. An atom's moment is the spin in its share of the cell, which can be a neighbour's dangling bond's. A small v is a vacancy.", "notes_with_values_in_HSE06_unless_they_name_another_method": ["Some of these results are doubtful; see the notes after them."], "band_gap_eV": {"HSE06": 5.78, "PBE0": 6.54, "r2SCAN": 4.99}, "binding_energies": {"at_fixed_charge": [{"reaction": "C_Si(0) + O_N(+1) → C_Si–O_N(+1)", "binding_eV": {"HSE06": 1.78, "PBE0": 1.78, "r2SCAN": 1.83, "r2SCAN_in_the_large_cell": 1.83}}, {"reaction": "C_Si(0) + O_N(0) → C_Si–O_N(0)", "binding_eV": {"HSE06": 2.67, "PBE0": 2.68, "r2SCAN": 2.68, "r2SCAN_in_the_large_cell": 2.68}}, {"reaction": "C_Si(0) + O_N(-1) → C_Si–O_N(-1)", "binding_eV": {"HSE06": 2.57, "PBE0": 2.57, "r2SCAN": 2.58, "r2SCAN_in_the_large_cell": 2.6}}, {"reaction": "C_Si(-1) + O_N(-1) → C_Si–O_N(-2)", "binding_eV": {"HSE06": 2.24, "PBE0": 2.25, "r2SCAN": 2.28, "r2SCAN_in_the_large_cell": 2.23}}, {"reaction": "C_Si(-2) + O_N(-1) → C_Si–O_N(-3)", "binding_eV": {"HSE06": 1.42, "PBE0": 1.43, "r2SCAN": 1.49, "r2SCAN_in_the_large_cell": 1.45}}, {"reaction": "C_Si(-4) + O_N(-3) → C_Si–O_N(-7)", "binding_eV": {"HSE06": 0.36, "PBE0": 0.38, "r2SCAN": 0.61, "r2SCAN_in_the_large_cell": 1.43}}], "by_fermi_level_in_HSE06": [{"fermi_level": "the valence band's top", "reaction": "C_Si(+1) + O_N(+1) + e⁻ → C_Si–O_N(+1)", "binding_eV": {"HSE06": 1.34}}, {"fermi_level": "mid-gap", "reaction": "C_Si(0) + O_N(+1) → C_Si–O_N(+1)", "binding_eV": {"HSE06": 1.78}}, {"fermi_level": "the conduction band's bottom", "reaction": "C_Si(-4) + O_N(-3) → C_Si–O_N(-7)", "binding_eV": {"HSE06": 0.36}}], "between_neutral_defects_in_HSE06": {"binding_eV": {"HSE06": 2.67}, "with_their_carriers_in_the_crystal": []}, "further_apart_in_r2SCAN": {"charge": 1, "about": "Some pairings beyond nearest neighbours, on the nearest pair's kinds of site, each relaxed once at its spin, with no search. A negative energy means that it's bound more strongly.", "pairings": [{"sites_apart_Å": 3.38, "energy_above_the_nearest_pair_eV": {"r2SCAN": 1.78}}, {"sites_apart_Å": 3.91, "energy_above_the_nearest_pair_eV": {"r2SCAN": 1.81}}]}}, "stable_charges_in_HSE06": [1, 0, -1, -2, -3, -7], "charge_transition_levels": [{"transition": "(+1/0)", "above_valence_band_eV": {"HSE06": 3.25, "PBE0": 3.64, "r2SCAN": 2.58, "r2SCAN_in_the_large_cell": 2.57}, "below_conduction_band_in_HSE06_eV": 2.52}, {"transition": "(0/-1)", "above_valence_band_eV": {"HSE06": 3.86, "PBE0": 4.25, "r2SCAN": 3.31, "r2SCAN_in_the_large_cell": 3.3}, "below_conduction_band_in_HSE06_eV": 1.92}, {"transition": "(-1/-2)", "above_valence_band_eV": {"HSE06": 4.64, "PBE0": 5.02, "r2SCAN": 3.86, "r2SCAN_in_the_large_cell": 3.92}, "below_conduction_band_in_HSE06_eV": 1.13}, {"transition": "(-2/-3)", "above_valence_band_eV": {"HSE06": 5.02, "PBE0": 5.41, "r2SCAN": 4.42, "r2SCAN_in_the_large_cell": 4.43}, "below_conduction_band_in_HSE06_eV": 0.75}, {"transition": "(-3/-7)", "above_valence_band_eV": {"HSE06": 5.55, "PBE0": 5.94, "r2SCAN": 4.84, "r2SCAN_in_the_large_cell": 4.64}, "below_conduction_band_in_HSE06_eV": 0.22}], "levels_of_metastable_charges_between": [{"transition": "(-4/-5)", "above_valence_band_eV": {"HSE06": 5.14, "r2SCAN": 4.76}, "below_conduction_band_in_HSE06_eV": 0.64}, {"transition": "(-5/-6)", "above_valence_band_eV": {"HSE06": 5.66, "r2SCAN": 4.5}, "below_conduction_band_in_HSE06_eV": 0.12}, {"transition": "(-6/-7)", "above_valence_band_eV": {"HSE06": 5.42, "r2SCAN": 4.91}, "below_conduction_band_in_HSE06_eV": 0.35}], "parts_alone": {"C_Si": {"stable_charges_in_HSE06": [1, 0, -2, -4], "charge_transition_levels": [{"transition": "(+1/0)", "above_valence_band_eV": {"HSE06": 0.44, "PBE0": 0.82, "r2SCAN": -0.01, "r2SCAN_in_the_large_cell": -0.01}, "below_conduction_band_in_HSE06_eV": 5.33}, {"transition": "(0/-2)", "above_valence_band_eV": {"HSE06": 4.26, "PBE0": 4.64, "r2SCAN": 3.59, "r2SCAN_in_the_large_cell": 3.6}, "below_conduction_band_in_HSE06_eV": 1.52}, {"transition": "(-2/-4)", "above_valence_band_eV": {"HSE06": 5.4, "PBE0": 5.79, "r2SCAN": 4.72, "r2SCAN_in_the_large_cell": 4.73}, "below_conduction_band_in_HSE06_eV": 0.38}], "levels_of_metastable_charges_between": [{"transition": "(0/-1)", "above_valence_band_eV": {"HSE06": 4.32, "PBE0": 4.7, "r2SCAN": 3.55, "r2SCAN_in_the_large_cell": 3.55}, "below_conduction_band_in_HSE06_eV": 1.46}, {"transition": "(-1/-2)", "above_valence_band_eV": {"HSE06": 4.2, "PBE0": 4.59, "r2SCAN": 3.63, "r2SCAN_in_the_large_cell": 3.65}, "below_conduction_band_in_HSE06_eV": 1.58}, {"transition": "(-2/-3)", "above_valence_band_eV": {"HSE06": 5.41, "PBE0": 5.8, "r2SCAN": 4.66, "r2SCAN_in_the_large_cell": 4.7}, "below_conduction_band_in_HSE06_eV": 0.36}, {"transition": "(-3/-4)", "above_valence_band_eV": {"HSE06": 5.39, "PBE0": 5.77, "r2SCAN": 4.77, "r2SCAN_in_the_large_cell": 4.75}, "below_conduction_band_in_HSE06_eV": 0.39}]}, "O_N": {"stable_charges_in_HSE06": [1, -1, -3], "charge_transition_levels": [{"transition": "(+1/-1)", "above_valence_band_eV": {"HSE06": 3.95, "PBE0": 4.34, "r2SCAN": 3.32, "r2SCAN_in_the_large_cell": 3.32}, "below_conduction_band_in_HSE06_eV": 1.83}, {"transition": "(-1/-3)", "above_valence_band_eV": {"HSE06": 5.18, "PBE0": 5.57, "r2SCAN": 4.53, "r2SCAN_in_the_large_cell": 4.54}, "below_conduction_band_in_HSE06_eV": 0.59}], "levels_of_metastable_charges_between": [{"transition": "(+1/0)", "above_valence_band_eV": {"HSE06": 4.14, "PBE0": 4.53, "r2SCAN": 3.44, "r2SCAN_in_the_large_cell": 3.43}, "below_conduction_band_in_HSE06_eV": 1.63}, {"transition": "(0/-1)", "above_valence_band_eV": {"HSE06": 3.75, "PBE0": 4.14, "r2SCAN": 3.21, "r2SCAN_in_the_large_cell": 3.21}, "below_conduction_band_in_HSE06_eV": 2.02}, {"transition": "(-2/-3)", "above_valence_band_eV": {"HSE06": 4.42, "r2SCAN": 3.74}, "below_conduction_band_in_HSE06_eV": 1.36}]}}, "states": [{"method": "HSE06", "charge": 1, "stable_for_fermi_levels_eV": [0.0, 3.25], "net_spin_μB": 0, "structure": "One C lies 0.69 Å from a 4-fold site of Si, with 3 N at 1.37 to 1.40 Å. One O lies on a 3-fold site of N, with 2 Si at 1.64 Å. Those two atoms are 2.64 Å apart.", "energy_eV": {"HSE06": 204.78}, "of_which_Kumagai_Oba_correction_eV": 0.142, "nearest_atoms": ["C -1.09 0.75 0.00", "O 1.09 -0.75 0.00", "N -1.85 -0.39 0.00", "N -0.73 1.33 -1.22", "N -0.73 1.33 1.22", "Si 0.75 -2.35 0.00", "Si 2.53 0.04 0.00"]}, {"method": "HSE06", "charge": 0, "stable_for_fermi_levels_eV": [3.25, 3.86], "net_spin_μB": 1, "structure": "One O lies on a 3-fold site of N, with 2 Si at 1.63 to 1.64 Å. One C lies 0.84 Å from a 4-fold site of Si, with 3 N at 1.43 to 1.46 Å. Those two atoms are 2.79 Å apart. Its largest moments, in μB, are 0.63 on C.", "energy_eV": {"HSE06": 208.034}, "of_which_Kumagai_Oba_correction_eV": 0, "nearest_atoms": ["O -1.15 0.79 0.00", "C 1.15 -0.79 0.00", "N 1.79 0.50 0.00", "N 0.64 -1.31 -1.27", "N 0.64 -1.31 1.27", "Si -0.80 2.39 0.00", "Si -2.58 0.00 0.00"], "next_state_found": {"method": "HSE06", "higher_by_eV": {"HSE06": 0.11}, "net_spin_μB": 1, "structure": "One O lies 0.34 Å from a 3-fold site of N, with 2 Si at 1.62 to 1.64 Å. One C lies 0.49 Å from a 4-fold site of Si, with 3 N at 1.44 to 1.46 Å. Those two atoms are 2.56 Å apart. Its largest moments, in μB, are 0.64 on C."}}, {"method": "HSE06", "charge": -1, "stable_for_fermi_levels_eV": [3.86, 4.64], "net_spin_μB": 0, "structure": "One O lies 0.30 Å from a 3-fold site of N, with 2 Si at 1.62 to 1.64 Å. One C lies 0.90 Å from a 4-fold site of Si, with 3 N at 1.50 to 1.53 Å and 1 Si at 1.95 Å. Those two atoms are 2.93 Å apart.", "energy_eV": {"HSE06": 211.893}, "of_which_Kumagai_Oba_correction_eV": 0.266, "nearest_atoms": ["O -0.68 0.40 1.24", "C 0.68 -0.40 -1.24", "N -0.50 0.33 -1.81", "N 1.75 0.41 -0.57", "N 0.46 -1.76 -0.58", "Si 0.24 -0.12 2.47", "Si -2.18 1.02 1.06", "Si 0.41 -0.24 -3.16"], "next_state_found": {"method": "HSE06", "higher_by_eV": {"HSE06": 0.47}, "net_spin_μB": 0, "structure": "One O lies 0.42 Å from a 3-fold site of N, with 2 Si at 1.61 to 1.64 Å. One C lies between the sites, with 2 N at 1.36 to 1.40 Å and 1 Si at 2.10 Å. A 4-fold site of Si is empty, 2.12 Å from the O and 1.05 Å from the C. Those two atoms are 2.34 Å apart."}}, {"method": "HSE06", "charge": -2, "stable_for_fermi_levels_eV": [4.64, 5.02], "net_spin_μB": 1, "structure": "One O lies 0.60 Å from a 3-fold site of N, with 2 Si at 1.59 to 1.63 Å. One C lies 0.97 Å from a 4-fold site of Si, with 2 N at 1.45 Å and 1 Si at 1.95 Å. Those two atoms are 2.40 Å apart. Its largest moments, in μB, are 0.69 on C.", "energy_eV": {"HSE06": 216.534}, "of_which_Kumagai_Oba_correction_eV": 0.919, "nearest_atoms": ["O -0.84 0.62 -0.59", "C 0.84 -0.62 0.59", "N 1.83 0.26 1.17", "N 0.55 -1.93 1.16", "Si -2.34 1.03 -0.26", "Si 0.32 -0.31 -1.26"], "next_state_found": {"method": "HSE06", "higher_by_eV": {"HSE06": 0.44}, "net_spin_μB": 1, "structure": "One C lies 0.92 Å from a 4-fold site of Si, with 2 N at 1.46 Å and 1 Si at 1.95 Å. One O lies on a 3-fold site of N, with 2 Si at 1.62 to 1.64 Å. Those two atoms are 2.90 Å apart. Of the host's other atoms, these have drawn together: N–Si from 3.11 to 1.90 Å. Its largest moments, in μB, are 0.68 on C."}}, {"method": "HSE06", "charge": -3, "stable_for_fermi_levels_eV": [5.02, 5.55], "net_spin_μB": 0, "structure": "One O lies 0.33 Å from a 3-fold site of N, with 2 Si at 1.61 to 1.62 Å. One C lies between the sites, with 2 N at 1.52 to 1.53 Å and 2 Si at 1.87 to 1.89 Å. A 4-fold site of Si is empty, 2.03 Å from the O and 1.33 Å from the C. Those two atoms are 2.64 Å apart. Of the host's other atoms, these have drawn apart: Si–N from 1.74 to 2.58 Å.", "energy_eV": {"HSE06": 221.559}, "of_which_Kumagai_Oba_correction_eV": 1.971, "nearest_atoms": ["O -0.97 0.67 -0.93", "C 1.01 -0.65 0.20", "N 1.55 0.62 0.85", "N 0.06 -1.72 0.75", "Si -2.48 1.18 -0.75", "Si 0.30 -0.18 -1.47", "Si 2.84 -0.50 0.65", "N -0.90 0.58 2.34", "Si 0.16 -2.74 -0.66"], "next_state_found": {"method": "HSE06", "higher_by_eV": {"HSE06": 0.41}, "net_spin_μB": 0, "structure": "One C lies between the sites, with 2 N at 1.52 to 1.53 Å and 2 Si at 1.87 to 1.88 Å. One O lies on a 3-fold site of N, with 2 Si at 1.62 to 1.64 Å. A 4-fold site of Si is empty, 1.36 Å from the C and 2.01 Å from the O. Those two atoms are 3.21 Å apart. Of the host's other atoms, these have drawn apart: Si–N from 1.74 to 2.67 Å."}}, {"method": "HSE06", "charge": -4, "stable_for_fermi_levels_eV": null, "net_spin_μB": 1, "structure": "One C lies between the sites, with 1 N at 1.43 Å and 3 Si at 1.86 to 2.01 Å. One O lies on a 3-fold site of N, with 2 Si at 1.61 to 1.62 Å. A 4-fold site of Si is empty, 1.57 Å from the C and 1.97 Å from the O. Those two atoms are 2.79 Å apart. Of the host's other atoms, these have drawn apart: Si–N from 1.74 to 2.78 Å. Its largest moments, in μB, are 0.48 on C, 0.15 on N and 0.12 on N.", "energy_eV": {"HSE06": 227.556}, "of_which_Kumagai_Oba_correction_eV": 3.417}, {"method": "HSE06", "charge": -5, "stable_for_fermi_levels_eV": null, "net_spin_μB": 0, "structure": "One C lies between the sites, with 1 N at 1.48 Å and 3 Si at 1.90 to 1.93 Å. One O lies 0.36 Å from a 3-fold site of N, with 2 Si at 1.58 to 1.68 Å. A 4-fold site of Si is empty, 2.35 Å from the C and 2.07 Å from the O. Those two atoms are 2.63 Å apart.", "energy_eV": {"HSE06": 232.696}, "of_which_Kumagai_Oba_correction_eV": 5.183}, {"method": "HSE06", "charge": -6, "stable_for_fermi_levels_eV": null, "net_spin_μB": 1, "structure": "One Si lies between the sites, with 3 N at 1.74 to 1.76 Å and 1 C at 1.84 Å. One O lies on a 3-fold site of N, with 2 Si at 1.61 to 1.64 Å. One C lies between the sites, with 3 Si at 1.82 to 1.93 Å. A 4-fold site of Si is empty, 4.52 Å from the Si, 1.92 Å from the O and 2.82 Å from the C. A 4-fold site of Si is empty, 1.07 Å from the Si, 4.99 Å from the O and 2.91 Å from the C. The two empty sites are 5.56 Å apart. Of the host's other atoms, these have drawn together: N–Si from 3.11 to 1.78 Å. Of the host's other atoms, these have drawn apart: Si–N from 1.73 to 2.66 Å and N–Si from 1.73 to 2.55 Å. Its largest moments, in μB, are 0.76 on C.", "energy_eV": {"HSE06": 238.352}, "of_which_Kumagai_Oba_correction_eV": 7.441}, {"method": "HSE06", "charge": -7, "stable_for_fermi_levels_eV": [5.55, 5.78], "net_spin_μB": 0, "structure": "One Si lies between the sites, with 1 C at 1.75 Å and 3 N at 1.76 to 1.79 Å. One O lies on a 3-fold site of N, with 2 Si at 1.60 to 1.66 Å. One C lies between the sites, with 3 Si at 1.74 to 1.78 Å. A 4-fold site of Si is empty, 4.50 Å from the Si, 1.95 Å from the O and 2.87 Å from the C. A 4-fold site of Si is empty, 1.10 Å from the Si, 5.02 Å from the O and 2.84 Å from the C. The two empty sites are 5.56 Å apart. Of the host's other atoms, these have drawn together: N–Si from 3.11 to 1.77 Å. Of the host's other atoms, these have drawn apart: Si–N from 1.73 to 2.76 Å, N–Si from 1.73 to 2.63 Å and Si–N from 1.73 to 2.42 Å.", "energy_eV": {"HSE06": 243.776}, "of_which_Kumagai_Oba_correction_eV": 10.178, "nearest_atoms": ["Si -1.36 0.99 -0.59", "O 0.95 -2.01 0.87", "C 0.26 0.35 -0.52", "Si 0.27 -2.38 2.28", "Si 0.33 -1.39 -0.54", "N -0.95 2.70 -0.60", "N -2.24 0.50 -2.07", "N -2.28 0.49 0.86", "Si 1.68 1.43 -0.57", "N -3.80 2.57 -0.60", "N 2.47 0.24 2.42", "N 4.00 -2.00 0.82", "N 2.92 0.29 -0.85", "Si 4.47 1.13 -0.63"], "next_state_found": {"method": "HSE06", "higher_by_eV": {"HSE06": 0.53}, "net_spin_μB": 0, "structure": "One Si lies between the sites, with 1 C at 1.73 Å and 3 N at 1.76 to 1.80 Å. One C lies between the sites, with 3 Si at 1.73 to 1.76 Å. One O lies 0.46 Å from a 3-fold site of N, with 2 Si at 1.62 to 1.66 Å. A 4-fold site of Si is empty, 4.53 Å from the Si, 2.93 Å from the C and 2.08 Å from the O. A 4-fold site of Si is empty, 1.08 Å from the Si, 2.81 Å from the C and 5.29 Å from the O. The two empty sites are 5.56 Å apart. Of the host's other atoms, these have drawn apart: N–Si from 1.73 to 2.58 Å and Si–N from 1.73 to 2.79 Å."}}], "search": {"charges_tried": [-8, -7, -6, -5, -4, -3, -2, -1, 0, 1, 2, 3], "r2SCAN_relaxations_in_the_small_cell": 785, "r2SCAN_relaxations_in_the_main_cell": 75, "HSE06_relaxations": 33}, "host_crystal": {"lattice": "relaxed in r²SCAN", "primitive_cell_Å": ["0.0000 0.0000 -2.9056", "3.8027 -6.5865 0.0000", "-7.6055 0.0000 0.0000"], "atoms_Å": ["Si -4.0126 -3.9121 -2.1792", "Si 0.2099 -2.6744 -0.7264", "Si 1.3817 -5.4311 -0.7264", "Si -5.1844 -1.1554 -2.1792", "Si -2.2112 -1.5190 -2.1792", "Si -1.5916 -5.0676 -0.7264", "N -3.8027 -2.1955 -2.1792", "N 0.0000 -4.3910 -0.7264", "N -2.4278 -4.6168 -2.1792", "N -1.3750 -1.9697 -0.7264", "N -4.8211 -4.4109 -0.7264", "N 1.0184 -2.1756 -2.1792", "N 1.4094 -6.3806 -2.1792", "N -5.2121 -0.2059 -0.7264"], "static_permittivity_in_r2SCAN_xx_yy_zz": [7.7, 7.7, 7.7], "supercells": {"small": {"atoms": 84, "nearest_image_Å": 9.6}, "main": {"atoms": 168, "nearest_image_Å": 13.2, "matrix": [[0, 2, 1], [0, 1, -1], [-4, -1, 0]], "k_point": [0.105, -0.188, -0.292]}, "large": {"atoms": 336, "nearest_image_Å": 16.3}}}, "notes_on_the_results": {"notes_with_values_in_HSE06_unless_they_name_another_method": ["C_Si–O_N(-3) has more electrons than such parts usually hold, near the conduction band, so some may be the host's own.", "C_Si–O_N(-7) is metastable: in r²SCAN the same atoms are 0.32 eV lower as another defect, which isn't counted and wasn't itself searched. There: One Si lies between the sites, with 1 O at 1.65 Å, 2 N at 1.67 to 1.78 Å and 1 C at 1.85 Å. One N lies between the sites, with 3 Si at 1.67 to 1.92 Å. One C lies 0.39 Å from a 3-fold site of N, with 4 Si at 1.78 to 1.90 Å. One O lies on a 3-fold site of N, with 2 Si at 1.59 to 1.65 Å. A 4-fold site of Si is empty, 2.54 Å from the Si, 2.60 Å from the N and 3.35 Å from the C. A 4-fold site of Si is empty, 1.01 Å from the Si, 2.66 Å from the N and 1.80 Å from the C. The two empty sites are 3.05 Å apart. Of the host's other atoms, these have drawn together: Si–Si from 3.05 to 2.56 Å and N–Si from 3.11 to 1.75 Å. Of the host's other atoms, these have drawn apart: Si–N from 1.73 to 2.63 Å.", "C_Si–O_N(-7) has more of the host's atoms off their sites than at +1, so its further carriers may be held by the rearranged host as much as by the defect.", "C_Si–O_N(-7) moves, in r²SCAN, by -0.76 eV in the large cell, so its energy isn't converged with the size.", "C_Si–O_N(-7) has more electrons than such parts usually hold, near the conduction band, so some may be the host's own.", "C_Si–O_N(-7) has a charge correction of 10.2 eV, so its energy is less sure.", "C_Si–O_N(-7) fits a point charge poorly, so its correction may be off by 0.6 eV, by a rough estimate.", "C_Si–O_N(-5) has a state in which atoms of the host have left their sites, which isn't counted, whether the host or a guest holds the further electrons. It would lie under the more positive charges for a Fermi level above 5.52 eV.", "C_Si(-4) is metastable: in r²SCAN the same atoms are 0.20 eV lower as another defect, which isn't counted and wasn't itself searched. There: One N lies between the sites, with 1 C at 1.28 Å, 2 Si at 1.79 to 2.11 Å and 1 N at 2.21 Å. One C lies 0.39 Å from a 3-fold site of N, with 1 N at 1.28 Å and 2 Si at 1.79 to 1.83 Å. A 4-fold site of Si is empty, 2.39 Å from the N and 1.98 Å from the C. Those two atoms are 1.28 Å apart.", "C_Si(-4) has more electrons than such parts usually hold, near the conduction band, so some may be the host's own.", "C_Si(-4) has a charge correction of 3.4 eV, so its energy is less sure.", "C_Si(+2) has a state in which atoms of the host have joined or left their sites, which isn't counted, whether the host or a guest holds the further holes. It would lie under the less positive charges for a Fermi level below 0.19 eV.", "O_N(0) has more of the host's atoms off their sites than at +1, so its further carriers may be held by the rearranged host as much as by the defect.", "O_N(-1) has more of the host's atoms off their sites than at +1, so its further carriers may be held by the rearranged host as much as by the defect.", "O_N(-3) has more of the host's atoms off their sites than at +1, so its further carriers may be held by the rearranged host as much as by the defect.", "O_N(-3) has more electrons than such parts usually hold, near the conduction band, so some may be the host's own."]}, "run_times": ["search of many r²SCAN relaxations, four at a time, in the small cell, 15 runs (84 atoms): 484 to 2,469 s each on 16 vCPUs (AMD EPYC, Intel Xeon).", "r²SCAN relaxation, in the main cell, 78 runs: 33 to 256 s each on 8 vCPUs (AMD EPYC, Intel Xeon).", "HSE06 band edges, in the primitive cell (14 atoms): 13 s on 32 vCPUs (AMD EPYC).", "r²SCAN band edges, in the primitive cell, 2 runs (14 atoms): 4 to 16 s each on 32 vCPUs (AMD EPYC).", "HSE06 relaxation, in the main cell, 34 runs: 5 to 29 s each on one H100.", "r²SCAN relaxation, in the large cell: 35 s on 32 vCPUs (AMD EPYC).", "r²SCAN relaxation, in the large cell, 7 runs: 5 to 8 s each on one H100.", "PBE0 relaxation, in the main cell, 8 runs: 5 to 7 s each on one H100.", "PBE0 band edges, in the primitive cell (14 atoms): 11 s on 32 vCPUs (AMD EPYC)."]}